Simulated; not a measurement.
{"formula": "Mg3Pd2Ga7", "space_group": "R-3m", "property": "relaxed structure and formation energy", "method": {"name": "r²SCAN", "program": "dft", "known_error": "On alloys and other crystals with few anions or none in our tests, it missed measured formation enthalpies by 0.05 eV per atom and volumes by 1.5% on average. Its competing phases and elements may have used any of our builds. Put on one zero, their energies agreed within 0.13 meV per atom in nine of ten, but about one magnetic run in fifty ended in another state."}, "notes": ["A learned potential took the relaxation's first steps, and DFT finished it. No distortion of lower symmetry was looked for, except any that an order of spins or orbitals brings, so the crystal may be unstable against one.", "The hull is built from a list of measured and predicted phases of these elements, in the same method. Most of those were relaxed by a learned potential and then loosely by DFT, which in a few left the potential's cell as it was.", "In our tests the cohesive energies of 22 transition metals missed by 0.4 eV per atom on average, and a compound carries its elements' errors in proportion.", "The states at the Fermi level are averaged over about 0.1 eV.", "A label such as Mg1 counts that element's sites, in the structure's order.", "The formation energy is relative to hcp Mg, fcc Pd (ferromagnetic in r²SCAN, unlike the real metal; the moments lower that metal by about 10 meV per Pd atom) and α-Ga."], "caution": "Some of these results are doubtful; see the notes after them.", "structure": {"cell": {"a": 5.337, "c": 25.356}, "sites": [["Mg", "3a", 0, 0, 0], ["Mg", "6c", 0, 0, 0.1444], ["Pd", "6c", 0, 0, 0.336], ["Ga", "3b", 0, 0, 0.5], ["Ga", "18h", 0.1626, 0.8374, 0.2505]], "relaxed_in": "r²SCAN", "before_relaxation": {"source": "a calculated one from the Alexandria database", "space_group": "R-3m", "cell": {"a": 5.429, "c": 25.6}, "sites": [["Mg", "3a", 0, 0, 0], ["Mg", "6c", 0, 0, 0.1431], ["Pd", "6c", 0, 0, 0.3359], ["Ga", "3b", 0, 0, 0.5], ["Ga", "18h", 0.1625, 0.8375, 0.2506]]}}, "values": {"formation_energy_eV_per_atom": -0.249, "energy_above_hull_meV_per_atom": 108, "cohesive_energy_eV_per_atom": 3.02, "band_gap_eV": 0.0, "states_at_fermi_level_per_eV_per_atom": 0.34, "unenhanced_sommerfeld_coefficient_mJ_per_K2_per_mol_of_atoms": 0.8, "density_g_per_cm3": 6.16, "volume_Å3_per_atom": 17.37, "magnetic_order": "none", "dimensions_of_bonding": 3, "is_polar": false, "nearest_neighbours_Å": {"Pd–Ga": 2.57, "Ga–Ga": 2.6, "Mg–Ga": 3.08, "Mg–Pd": 3.08}, "neighbours": {"Mg1": "6 Pd at 3.08 Å, 12 Ga at 3.40 Å and 2 Mg at 3.66 Å", "Mg2": "12 Ga (3 at 3.08, 6 at 3.09 and 3 at 3.13 Å) and 4 Mg (3 at 3.28 and 1 at 3.66 Å)", "Pd": "6 Ga (3 at 2.57 and 3 at 2.64 Å), 3 Mg at 3.08 Å and 3 Pd at 3.08 Å", "Ga1": "6 Ga at 2.65 Å and 6 Mg at 3.13 Å [icosahedron]", "Ga2": "2 Pd at 2.57 and 2.64 Å, 5 Ga (2 at 2.60, 1 at 2.65 and 2 at 2.73 Å) and 5 Mg (1 at 3.08, 2 at 3.09 and 2 at 3.40 Å) [distorted icosahedron]"}, "lowest_mixture_of_other_formulas": [{"formula": "MgPdGa2", "space_group": "Cmcm", "share_of_atoms": 0.667, "formation_energy_eV_per_atom": -0.476, "structure_is_from": "OQMD"}, {"formula": "Mg2Ga5", "space_group": "I4/mmm", "share_of_atoms": 0.292, "formation_energy_eV_per_atom": -0.137, "structure_is_from": "the Materials Project"}, {"formula": "Ga", "share_of_atoms": 0.042}], "energy_above_that_mixture_meV_per_atom": 108}, "notes_on_the_results": {"notes": ["Another structure of this formula, one built by analogy with a form of Mg₃Co₂Ga₇, in space group C2/c, lies 108 meV per atom below the crystal. That structure has a formation energy of −0.357 eV per atom and 17.6 Å³ per atom, and is listed with 24 atoms in its primitive cell. On its own mesh of k-points, that structure's gap is zero in r²SCAN.", "No moments survive from a start with parallel spins."]}, "run_times": {"relaxation_and_ground_state": ["The learned potential PET-MAD, first guess at the structure, which DFT may not use (12 atoms): 11 s on 4 vCPUs (AMD EPYC).", "r²SCAN single point, 4 runs (12 atoms): from 18 s (196 k-points, spin-polarised, light settings) to 47 s (500 k-points) on 4 vCPUs (Intel Xeon), summing to 1.8 min.", "r²SCAN relaxation, 2 runs (12 atoms): 10 s (196 k-points, 4 steps) and 15 s (500 k-points, 5 steps) on 16 vCPUs (Intel Xeon).", "r²SCAN single point with band energies (12 atoms, 256 k-points, bands at 150 k-points): 21 s on 16 vCPUs (Intel Xeon).", "Together these used 20 vCPU-minutes."]}}